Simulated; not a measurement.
{"material": "amorphous SiO₂ on monolayer MoSe₂", "family": "amorphous insulators on monolayer channels", "design": {"channel": "MoSe2", "host": "Si", "guest": null, "share": 0.1, "nitrogen": 0}, "what": "one periodic stack of amorphous SiO₂ and monolayer MoSe₂, with two interfaces", "formula": "Mo12H8O96Se24Si46", "method": "A stack is periodic, with one perfect trigonal prismatic sheet of 12 formula units between the two faces of a film of the insulator. The film was melted and quenched alone by the learned potential PET-MAD, with every mass set to 25 u, and four hydrogens on each face, which extra anions balance (two H₂O in an oxide). Restraints kept it within 21 Å, the anions apart, and each hydrogen on an anion near its face. That potential, with D3's dispersion, laid the sheet on the film and set the stack's height. Then r²SCAN+rVV10 relaxed its atoms for up to about eight steps at Γ, and r²SCAN at one other k-point lined up the sheet and the film's middle by the potentials at their atoms. The insulator's edges are medians over 6 cells of the glass alone, which PET-MAD quenched and r²SCAN relaxed. They are from PBE0 with 1/ε∞ of exact exchange, in one snapshot of PET-MAD's zero-point and 300 K vibrations. The sheet is cut from the 2H crystal, as r²SCAN+rVV10 relaxes that. Its edges are the free sheet's in HSE06, each moved as spin–orbit coupling moves r²SCAN's. The code is our DFT code, but for the crystal, the spin–orbit shifts and the glass's ε∞, which are VASP's.", "check_against_measurements": {"summary": "This method failed its check, against 20 barriers for holes by photoemission on MoS₂ and WS₂ of one or more layers. A change of insulator was 1.31 eV off (root mean square), where 0.5 was allowed and predicting no change gives 1.28. The values were 1.0 eV off, and the worst, one each of TiO₂ and ZnO, 2.5 eV. Three changes of channel on silica were 0.95 eV off, against 0.57. Six conduction edges by internal photoemission were from 0.4 eV too low to 1.4 eV too high. These figures are from before hydrogen was tethered to the anions in the melt. The channel's gap, which the barrier for electrons subtracts, is unchecked, as are the density, the permittivity and the bonds.", "properties": {}}, "caveats": ["The barriers rest on the dipoles of the film's faces, which the potential and the assumed amount of hydrogen set, and the standard errors leave that out. The potential feels no long-range field, and nothing keeps a film unpolarised. So a stack's barriers are for the film's middle, between faces whose own can differ by 2 eV. An insulator that is grown on a sheet may meet it quite differently, and its screening of the sheet's gap isn't included.", "A stack has a gap if r²SCAN gives it over 0.3 eV at its one k-point. The others are averaged in, and the mean is unsound if they are the majority.", "By our own rule, a cell is partly crystallised if its cations' strongest Bragg peak is over half a perfect crystal's. Glassy ones have 0.15 to 0.4 of it, and some lie between.", "The hybrid's gaps of these glasses can miss those of real films by about 2 eV either way. Silica's is 9.9 eV against a measured 8.9 (Afanas'ev and Stesmans, 2000).", "The quick quench leaves defects in some films, such as molecules of water, or silicon with under four anions."], "this_stack": {"electron_barrier_ev": 3.102, "hole_barrier_ev": 4.929, "r2scan_gap_at_one_k_point_ev": 1.998}, "mean_of_all_stacks": {"electron_barrier_ev": 2.785, "hole_barrier_ev": 5.245, "percent_with_a_gap": 93.75}, "partly_crystallised": false, "strongest_bragg_peak_of_the_cations": 0.213, "closest_pair_across_without_hydrogen": {"atoms": "Se–O", "angstrom": 2.97}, "hydrogens_on_no_anion": 0, "oxygens_with_two_or_more_hydrogens": 0, "silicons_with_under_four_anions": 0, "quench_ps": 14.1, "structure_from_learned_potential": {"lattice_angstrom": [[11.46, 0.0, 0.0], [-5.73, 9.924, 0.0], [0.0, 0.0, 27.818]], "sites_fractional": [["Mo", 0.1492, 0.6417, 0.0521], ["Se", 0.817, 0.3089, 0.9925], ["Se", 0.8165, 0.3092, 0.1117], ["Mo", 0.316, 0.9763, 0.0519], ["Se", 0.982, 0.641, 0.9927], ["Se", 0.9819, 0.6421, 0.1113], ["Mo", 0.1491, 0.1416, 0.0514], ["Se", 0.816, 0.8085, 0.9916], ["Se", 0.8128, 0.8059, 0.1096], ["Mo", 0.3155, 0.4749, 0.0514], ["Se", 0.9824, 0.1424, 0.9922], ["Se", 0.9827, 0.1409, 0.1114], ["Mo", 0.4834, 0.8094, 0.052], ["Se", 0.1482, 0.4744, 0.9927], ["Se", 0.1502, 0.4758, 0.1113], ["Mo", 0.4827, 0.3087, 0.0513], ["Se", 0.1494, 0.9749, 0.9921], ["Se", 0.1484, 0.9752, 0.1108], ["Mo", 0.6478, 0.6402, 0.0506], ["Se", 0.3159, 0.3085, 0.9919], ["Se", 0.3155, 0.3087, 0.1106], ["Mo", 0.8159, 0.9753, 0.0515], ["Se", 0.4812, 0.6422, 0.9918], ["Se", 0.4825, 0.6414, 0.1108], ["Mo", 0.6503, 0.1425, 0.052], ["Se", 0.3171, 0.8101, 0.9935], ["Se", 0.316, 0.8092, 0.1115], ["Mo", 0.8153, 0.4747, 0.0519], ["Se", 0.4835, 0.1423, 0.9922], ["Se", 0.4831, 0.1426, 0.1108], ["Mo", 0.9822, 0.8082, 0.0515], ["Se", 0.6499, 0.4739, 0.9914], ["Se", 0.6483, 0.4754, 0.1108], ["Mo", 0.983, 0.3084, 0.0523], ["Se", 0.6497, 0.9759, 0.9923], ["Se", 0.6502, 0.9756, 0.1114], ["O", 0.9766, 0.8004, 0.7633], ["Si", 0.1253, 0.5996, 0.8502], ["O", 0.2721, 0.1269, 0.394], ["O", 0.2913, 0.345, 0.801], ["O", 0.4341, 0.4592, 0.2635], ["O", 0.4014, 0.7723, 0.6822], ["O", 0.4825, 0.4334, 0.7344], ["O", 0.0976, 0.1639, 0.3441], ["Si", 0.8776, 0.6772, 0.6485], ["O", 0.4085, 0.5506, 0.6631], ["O", 0.8848, 0.7567, 0.4732], ["O", 0.1598, 0.1335, 0.226], ["Si", 0.1903, 0.6773, 0.3237], ["O", 0.167, 0.5454, 0.2928], ["Si", 0.1654, 0.8616, 0.262], ["O", 0.9555, 0.217, 0.4452], ["Si", 0.1662, 0.0462, 0.437], ["Si", 0.883, 0.8155, 0.4206], ["O", 0.4739, 0.0125, 0.7193], ["O", 0.9091, 0.0207, 0.5904], ["O", 0.3134, 0.1631, 0.3003], ["O", 0.9989, 0.448, 0.8487], ["O", 0.8279, 0.2004, 0.5947], ["O", 0.6485, 0.2719, 0.7073], ["O", 0.5013, 0.6326, 0.813], ["Si", 0.6087, 0.5877, 0.8296], ["Si", 0.7878, 0.9479, 0.7226], ["Si", 0.8281, 0.1999, 0.4763], ["O", 0.1971, 0.4057, 0.4641], ["O", 0.6516, 0.9408, 0.7045], ["O", 0.6605, 0.6392, 0.8838], ["O", 0.0304, 0.9387, 0.4096], ["O", 0.1061, 0.5635, 0.5282], ["Si", 0.3527, 0.5235, 0.4706], ["O", 0.5872, 0.1052, 0.6341], ["O", 0.8224, 0.0094, 0.7769], ["Si", 0.7499, 0.6616, 0.3338], ["Si", 0.3208, 0.6103, 0.6875], ["O", 0.2896, 0.7049, 0.3678], ["O", 0.2741, 0.9856, 0.2286], ["O", 0.7541, 0.7952, 0.7278], ["O", 0.7736, 0.8649, 0.4166], ["O", 0.9111, 0.0281, 0.6849], ["O", 0.4165, 0.6161, 0.4234], ["O", 0.6109, 0.1613, 0.5415], ["O", 0.7385, 0.6371, 0.7959], ["O", 0.8848, 0.3381, 0.508], ["O", 0.4329, 0.615, 0.3293], ["Si", 0.0523, 0.5847, 0.6834], ["O", 0.0466, 0.7176, 0.2399], ["O", 0.4523, 0.0067, 0.4708], ["Si", 0.957, 0.4984, 0.5067], ["O", 0.1497, 0.6445, 0.9062], ["O", 0.0358, 0.2392, 0.7952], ["Si", 0.2549, 0.202, 0.3475], ["Si", 0.9569, 0.1431, 0.322], ["Si", 0.2521, 0.6843, 0.5124], ["O", 0.3471, 0.363, 0.3533], ["O", 0.6806, 0.5142, 0.4653], ["O", 0.2105, 0.9655, 0.4735], ["O", 0.9191, 0.4448, 0.6969], ["Si", 0.2509, 0.14, 0.6729], ["Si", 0.7994, 0.3352, 0.7299], ["Si", 0.8396, 0.3603, 0.8353], ["O", 0.9734, 0.2895, 0.3121], ["Si", 0.7206, 0.8917, 0.3658], ["O", 0.8669, 0.5566, 0.5327], ["O", 0.0056, 0.6535, 0.6424], ["O", 0.9351, 0.0615, 0.2718], ["Si", 0.4542, 0.4885, 0.3206], ["O", 0.0731, 0.9243, 0.2838], ["Si", 0.1511, 0.2285, 0.8238], ["Si", 0.4324, 0.4281, 0.6788], ["O", 0.935, 0.9003, 0.2044], ["O", 0.604, 0.5288, 0.3396], ["O", 0.2325, 0.9201, 0.782], ["Si", 0.426, 0.6977, 0.375], ["Si", 0.4977, 0.8856, 0.7207], ["O", 0.286, 0.2946, 0.6747], ["O", 0.8066, 0.4012, 0.7826], ["O", 0.1426, 0.1511, 0.468], ["Si", 0.97, 0.9891, 0.6379], ["O", 0.5373, 0.4177, 0.6438], ["Si", 0.8198, 0.7104, 0.748], ["O", 0.2951, 0.8304, 0.5388], ["O", 0.1502, 0.0868, 0.8156], ["O", 0.7609, 0.6021, 0.6096], ["O", 0.8205, 0.6292, 0.2889], ["O", 0.7135, 0.3535, 0.6062], ["Si", 0.8964, 0.1343, 0.5607], ["O", 0.9366, 0.5517, 0.4535], ["Si", 0.1003, 0.7735, 0.7727], ["O", 0.2684, 0.622, 0.8304], ["Si", 0.5671, 0.155, 0.4858], ["O", 0.3941, 0.1917, 0.779], ["O", 0.6937, 0.1816, 0.451], ["Si", 0.2981, 0.1356, 0.243], ["O", 0.3923, 0.1416, 0.6655], ["Si", 0.3009, 0.8974, 0.4847], ["O", 0.1707, 0.5556, 0.6658], ["O", 0.5363, 0.4229, 0.8264], ["Si", 0.3857, 0.6592, 0.791], ["O", 0.4341, 0.2496, 0.217], ["O", 0.4319, 0.4449, 0.4829], ["O", 0.0771, 0.6897, 0.8213], ["Si", 0.5263, 0.1366, 0.6818], ["Si", 0.8759, 0.1666, 0.7867], ["O", 0.3114, 0.5697, 0.744], ["O", 0.2494, 0.7498, 0.4594], ["Si", 0.0213, 0.0028, 0.2472], ["O", 0.354, 0.6246, 0.5125], ["Si", 0.0296, 0.4124, 0.2734], ["O", 0.2563, 0.8221, 0.2952], ["O", 0.8195, 0.0492, 0.3521], ["O", 0.8375, 0.218, 0.738], ["O", 0.9171, 0.4597, 0.2652], ["O", 0.1349, 0.2499, 0.8807], ["O", 0.7364, 0.7956, 0.3251], ["Si", 0.2401, 0.0633, 0.7755], ["Si", 0.4272, 0.347, 0.7837], ["Si", 0.837, 0.5996, 0.4794], ["O", 0.7482, 0.3776, 0.8757], ["O", 0.0351, 0.6452, 0.3318], ["O", 0.5628, 0.8458, 0.373], ["Si", 0.9482, 0.6086, 0.2815], ["O", 0.8091, 0.2047, 0.8312], ["O", 0.57, 0.4236, 0.5516], ["O", 0.461, 0.8169, 0.7741], ["O", 0.1824, 0.0652, 0.7229], ["O", 0.7956, 0.0777, 0.5142], ["Si", 0.6463, 0.4481, 0.6021], ["Si", 0.088, 0.2531, 0.479], ["O", 0.8153, 0.62, 0.7024], ["O", 0.8401, 0.6934, 0.3821], ["Si", 0.5472, 0.4089, 0.4946], ["O", 0.925, 0.8332, 0.6425], ["O", 0.1333, 0.0688, 0.6332], ["O", 0.5116, 0.2591, 0.4775], ["O", 0.0442, 0.2361, 0.5359], ["O", 0.1154, 0.6897, 0.7286], ["Si", 0.6877, 0.2047, 0.593], ["O", 0.0554, 0.3632, 0.222], ["H", 0.4674, 0.4071, 0.2473], ["H", 0.9161, 0.809, 0.2085], ["H", 0.4655, 0.223, 0.189], ["H", 0.1078, 0.3186, 0.2213], ["H", 0.1861, 0.2292, 0.9029], ["H", 0.5951, 0.6364, 0.9062], ["H", 0.671, 0.3809, 0.8633], ["H", 0.2384, 0.7165, 0.9141]]}, "structure_after_r2scan": {"lattice_angstrom": [[11.46, 0.0, 0.0], [-5.73, 9.924, 0.0], [0.0, 0.0, 27.818]], "sites_fractional": [["Mo", 0.1347, 0.6241, 0.0524], ["Se", 0.8028, 0.291, 0.9927], ["Se", 0.803, 0.2919, 0.1124], ["Mo", 0.302, 0.9593, 0.0528], ["Se", 0.9679, 0.6239, 0.9926], ["Se", 0.9681, 0.624, 0.1123], ["Mo", 0.1345, 0.1238, 0.0521], ["Se", 0.8029, 0.7919, 0.9923], ["Se", 0.7989, 0.7878, 0.1107], ["Mo", 0.3015, 0.4585, 0.0516], ["Se", 0.9682, 0.1245, 0.9925], ["Se", 0.969, 0.1244, 0.1123], ["Mo", 0.4705, 0.7923, 0.0526], ["Se", 0.1339, 0.4574, 0.9924], ["Se", 0.1364, 0.4586, 0.1119], ["Mo", 0.469, 0.2918, 0.0519], ["Se", 0.1354, 0.9574, 0.9925], ["Se", 0.1344, 0.9577, 0.1121], ["Mo", 0.6342, 0.6231, 0.0512], ["Se", 0.3013, 0.2908, 0.9922], ["Se", 0.3013, 0.292, 0.1113], ["Mo", 0.8022, 0.958, 0.0524], ["Se", 0.4681, 0.6256, 0.9919], ["Se", 0.4688, 0.6238, 0.1116], ["Mo", 0.6365, 0.1249, 0.0526], ["Se", 0.3039, 0.7937, 0.9943], ["Se", 0.3022, 0.7914, 0.1123], ["Mo", 0.8018, 0.4576, 0.0522], ["Se", 0.4694, 0.1246, 0.9927], ["Se", 0.4697, 0.1258, 0.1119], ["Mo", 0.9686, 0.7906, 0.0523], ["Se", 0.6357, 0.4567, 0.9918], ["Se", 0.6351, 0.4583, 0.1116], ["Mo", 0.9693, 0.2913, 0.0526], ["Se", 0.6364, 0.9587, 0.9926], ["Se", 0.6365, 0.9583, 0.1125], ["O", 0.9792, 0.8045, 0.7626], ["Si", 0.1294, 0.6047, 0.8494], ["O", 0.2761, 0.1288, 0.3934], ["O", 0.2938, 0.3488, 0.7982], ["O", 0.4577, 0.4681, 0.2653], ["O", 0.4028, 0.7766, 0.6811], ["O", 0.4891, 0.4401, 0.7332], ["O", 0.0997, 0.1662, 0.3455], ["Si", 0.8826, 0.6821, 0.648], ["O", 0.4117, 0.5558, 0.6625], ["O", 0.891, 0.7642, 0.4761], ["O", 0.1542, 0.1319, 0.226], ["Si", 0.1901, 0.679, 0.3236], ["O", 0.1654, 0.5466, 0.2928], ["Si", 0.1589, 0.8598, 0.2619], ["O", 0.9648, 0.2208, 0.4453], ["Si", 0.1732, 0.0527, 0.4375], ["Si", 0.8868, 0.8222, 0.4235], ["O", 0.4784, 0.0174, 0.7179], ["O", 0.9104, 0.0236, 0.5903], ["O", 0.31, 0.1628, 0.2993], ["O", 0.0077, 0.4521, 0.8428], ["O", 0.833, 0.2068, 0.594], ["O", 0.6507, 0.2768, 0.7055], ["O", 0.5046, 0.637, 0.8125], ["Si", 0.6115, 0.5911, 0.8291], ["Si", 0.7895, 0.9506, 0.7213], ["Si", 0.8374, 0.2067, 0.4757], ["O", 0.2042, 0.4121, 0.4658], ["O", 0.6547, 0.9439, 0.7015], ["O", 0.665, 0.6416, 0.8829], ["O", 0.0325, 0.9479, 0.4124], ["O", 0.1171, 0.5711, 0.5278], ["Si", 0.3605, 0.5295, 0.4702], ["O", 0.5895, 0.1094, 0.6324], ["O", 0.82, 0.0109, 0.7757], ["Si", 0.7538, 0.6648, 0.3378], ["Si", 0.3235, 0.6147, 0.6872], ["O", 0.2925, 0.7075, 0.3669], ["O", 0.2665, 0.9826, 0.228], ["O", 0.7563, 0.798, 0.7263], ["O", 0.7735, 0.8665, 0.4193], ["O", 0.9155, 0.0322, 0.6847], ["O", 0.4193, 0.6184, 0.4223], ["O", 0.6193, 0.1696, 0.5402], ["O", 0.7404, 0.6402, 0.7947], ["O", 0.8957, 0.3462, 0.5066], ["O", 0.4364, 0.6172, 0.3284], ["Si", 0.0551, 0.5882, 0.6836], ["O", 0.0416, 0.7135, 0.2416], ["O", 0.4615, 0.0134, 0.4699], ["Si", 0.968, 0.5065, 0.5064], ["O", 0.1437, 0.636, 0.9061], ["O", 0.0378, 0.2383, 0.7915], ["Si", 0.2567, 0.2038, 0.3471], ["Si", 0.9584, 0.1455, 0.324], ["Si", 0.263, 0.6921, 0.5119], ["O", 0.3497, 0.3647, 0.3528], ["O", 0.6916, 0.5205, 0.4654], ["O", 0.2183, 0.9705, 0.473], ["O", 0.9209, 0.4483, 0.6962], ["Si", 0.2541, 0.145, 0.6721], ["Si", 0.8004, 0.3386, 0.729], ["Si", 0.8463, 0.3653, 0.8337], ["O", 0.9753, 0.2921, 0.3147], ["Si", 0.7234, 0.8945, 0.3679], ["O", 0.8765, 0.5616, 0.5332], ["O", 0.0106, 0.6585, 0.6423], ["O", 0.9334, 0.0627, 0.2741], ["Si", 0.4621, 0.4921, 0.3223], ["O", 0.0676, 0.9232, 0.2842], ["Si", 0.1541, 0.233, 0.8217], ["Si", 0.4367, 0.4338, 0.6781], ["O", 0.9312, 0.905, 0.204], ["O", 0.6073, 0.5351, 0.3468], ["O", 0.2365, 0.9248, 0.7802], ["Si", 0.4285, 0.7, 0.3738], ["Si", 0.5019, 0.8903, 0.719], ["O", 0.2904, 0.2999, 0.6746], ["O", 0.8055, 0.4028, 0.7817], ["O", 0.1564, 0.1608, 0.4694], ["Si", 0.9738, 0.9936, 0.6376], ["O", 0.5404, 0.4231, 0.6424], ["Si", 0.8224, 0.7142, 0.7473], ["O", 0.3053, 0.8378, 0.538], ["O", 0.1554, 0.0917, 0.8147], ["O", 0.7663, 0.6075, 0.6088], ["O", 0.8182, 0.6271, 0.2925], ["O", 0.7185, 0.359, 0.6059], ["Si", 0.901, 0.139, 0.5607], ["O", 0.9492, 0.5637, 0.4539], ["Si", 0.103, 0.7779, 0.7728], ["O", 0.2755, 0.6349, 0.8297], ["Si", 0.5763, 0.1623, 0.4844], ["O", 0.398, 0.1967, 0.7766], ["O", 0.7035, 0.1889, 0.45], ["Si", 0.2926, 0.1331, 0.242], ["O", 0.395, 0.1458, 0.664], ["Si", 0.3103, 0.9042, 0.484], ["O", 0.173, 0.5584, 0.6657], ["O", 0.5383, 0.4265, 0.8253], ["Si", 0.3914, 0.6666, 0.7905], ["O", 0.429, 0.2479, 0.2169], ["O", 0.4416, 0.4522, 0.4815], ["O", 0.0815, 0.6983, 0.8221], ["Si", 0.529, 0.1409, 0.6803], ["Si", 0.8776, 0.1691, 0.7851], ["O", 0.3159, 0.576, 0.7437], ["O", 0.2599, 0.7566, 0.4587], ["Si", 0.0163, 0.0028, 0.2478], ["O", 0.3653, 0.6327, 0.512], ["Si", 0.0269, 0.412, 0.2749], ["O", 0.2523, 0.8236, 0.2954], ["O", 0.8228, 0.0524, 0.3552], ["O", 0.8377, 0.2206, 0.7367], ["O", 0.9126, 0.4571, 0.2681], ["O", 0.1359, 0.2588, 0.8776], ["O", 0.7418, 0.7992, 0.3278], ["Si", 0.244, 0.0681, 0.7743], ["Si", 0.431, 0.352, 0.7822], ["Si", 0.8473, 0.6075, 0.4804], ["O", 0.764, 0.3881, 0.8761], ["O", 0.0352, 0.6455, 0.3335], ["O", 0.5651, 0.8484, 0.3733], ["Si", 0.9457, 0.6069, 0.2837], ["O", 0.8138, 0.2089, 0.83], ["O", 0.5767, 0.4285, 0.5506], ["O", 0.4693, 0.8235, 0.7725], ["O", 0.1847, 0.069, 0.7217], ["O", 0.802, 0.0843, 0.5137], ["Si", 0.6512, 0.4535, 0.6015], ["Si", 0.0964, 0.2585, 0.4798], ["O", 0.8187, 0.624, 0.7016], ["O", 0.8482, 0.7007, 0.3852], ["Si", 0.5561, 0.4153, 0.4935], ["O", 0.931, 0.8383, 0.6418], ["O", 0.1369, 0.0755, 0.6322], ["O", 0.5201, 0.2657, 0.476], ["O", 0.0497, 0.2398, 0.5364], ["O", 0.1168, 0.6911, 0.7293], ["Si", 0.6925, 0.2106, 0.5923], ["O", 0.0484, 0.3604, 0.2234], ["H", 0.4764, 0.404, 0.2495], ["H", 0.8675, 0.8122, 0.2108], ["H", 0.4596, 0.226, 0.1876], ["H", 0.0971, 0.3124, 0.221], ["H", 0.1907, 0.2491, 0.9017], ["H", 0.6045, 0.6459, 0.9058], ["H", 0.683, 0.3884, 0.8667], ["H", 0.2234, 0.716, 0.917]]}, "definitions": "The barrier for holes is the channel's valence edge less the insulator's, and that for electrons is the insulator's conduction edge less the channel's. By our own rule, the glass's valence edge passes over one filled level for every 20 anions, which in oxides usually puts it 0.2 to 0.7 eV under the highest, and with nitrogen can put it further. Its conduction edge passes over up to as many empty levels that are spread over fewer than ten atoms.", "run_times": ["r²SCAN and HSE06 on the channel in our DFT code, 2 runs (3 to 12 atoms): 10 to 58 s each on 16 vCPUs (AMD EPYC).", "melt, quench and vibrations of the glass with PET-MAD, 6 runs (117 atoms): 2,438 to 2,602 s each on 4 vCPUs (AMD EPYC).", "r²SCAN relaxation of the glass in our DFT code, 6 runs (117 atoms): 114 to 294 s each on 16 vCPUs (AMD EPYC, Intel Xeon).", "levels of the glass in our DFT code, once with HSE06 and twice with dielectric-dependent PBE0, 6 runs (117 atoms): 205 to 374 s each on 16 vCPUs (AMD EPYC, Intel Xeon).", "melt and quench of the film with PET-MAD, 16 runs (150 atoms): 1,723 to 2,804 s each on 4 vCPUs (AMD EPYC).", "relaxation of the sheet on the film with PET-MAD and D3, 16 runs (186 atoms): 234 to 992 s each on 4 vCPUs (AMD EPYC, Intel Xeon).", "r²SCAN+rVV10 relaxation of the stack in our DFT code, 16 runs (186 atoms): 71 to 304 s each on 16 vCPUs (AMD EPYC, Intel Xeon)."]}